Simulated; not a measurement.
{"formula": "C2H4CdN8O2", "space_group": "P-1", "property": "refractive index and optical absorption", "method": {"name": "r²SCAN+rVV10 by independent particles, moved to HSE06's gap, without excitons, local fields, phonons or spin–orbit coupling", "program": "dft", "known_error": "In our tests on 54 crystals with direct gaps over 1.2 eV, it missed the refractive index measured below the gap by 3% on average, while Abbe numbers were about a quarter too high, and absorption near the edge was often only half the measured."}, "notes": ["Local fields would lower the index and the absorption most for light polarised perpendicular to its chains.", "Coordinates of k are in the reciprocal axes of the conventional cell.", "The remaining notes are on the crystal's structure and ground state.", "The gap in r²SCAN+rVV10 is typically 20 to 30% too narrow, by our tests."], "values": {"refractive_index_at_long_wavelengths": 1.77, "electronic_permittivity": 3.14, "refractive_index_at_589_nm": 1.8, "refractive_index_at_589_nm_by_polarisation": {"nearly perpendicular to the bc plane": 1.55, "perpendicular to the ab plane": 1.88, "along b": 1.96}, "birefringence_at_long_wavelengths": 0.384, "birefringence_at_589_nm": 0.417, "abbe_number": 34, "onset_of_direct_absorption_at_1_per_μm_eV": 5.21, "onset_above_band_gap_eV": 0.36, "onset_of_direct_absorption_at_10_per_μm_eV": 5.38, "direct_absorption_at_589_nm_per_μm": 0, "efficiency_of_an_ideal_solar_cell_0.5_μm_thick_by_direct_absorption_percent": 0.0}, "structure": {"cell": {"a": 6.518, "b": 8.926, "c": 13.06, "alpha": 75.16, "beta": 81.02, "gamma": 68.21}, "sites": [["Cd", "2i", 0.2316, 0.4733, 0.2798], ["Cd", "2i", 0.2362, 0.9959, 0.2104], ["C", "2i", 0.2355, 0.642, 0.0382], ["C", "2i", 0.2417, 0.4796, 0.0364], ["C", "2i", 0.2603, 0.9807, 0.4533], ["C", "2i", 0.2649, 0.8175, 0.4552], ["O", "2i", 0.1465, 0.4175, 0.6959], ["O", "2i", 0.1464, 0.9507, 0.7475], ["O", "2i", 0.3687, 0.1153, 0.812], ["O", "2i", 0.3789, 0.6167, 0.7525], ["N", "2i", 0.2204, 0.6863, 0.13], ["N", "2i", 0.2239, 0.3714, 0.1262], ["N", "2i", 0.2248, 0.8395, 0.1013], ["N", "2i", 0.2369, 0.2378, 0.0945], ["N", "2i", 0.2407, 0.8852, 0.9976], ["N", "2i", 0.2477, 0.1987, 0.4951], ["N", "2i", 0.2479, 0.7627, 0.9553], ["N", "2i", 0.249, 0.0456, 0.5362], ["N", "2i", 0.2557, 0.5755, 0.5], ["N", "2i", 0.2569, 0.2241, 0.3916], ["N", "2i", 0.2622, 0.2637, 0.9905], ["N", "2i", 0.2584, 0.6978, 0.5398], ["N", "2i", 0.266, 0.4158, 0.9514], ["N", "2i", 0.2608, 0.6196, 0.3966], ["N", "2i", 0.2642, 0.0895, 0.362], ["N", "2i", 0.2668, 0.7722, 0.3651], ["H", "2i", 0.1875, 0.9786, 0.67], ["H", "2i", 0.1994, 0.4282, 0.6209], ["H", "2i", 0.228, 0.3051, 0.7341], ["H", "2i", 0.2296, 0.8327, 0.7724], ["H", "2i", 0.315, 0.6276, 0.6864], ["H", "2i", 0.2901, 0.0453, 0.8019], ["H", "2i", 0.3269, 0.5397, 0.8087], ["H", "2i", 0.3243, 0.1335, 0.8847]], "relaxed_in": "r²SCAN+rVV10", "starting_structure": "a measured one from the Crystallography Open Database"}, "ground_state": {"method": "r²SCAN+rVV10", "program": "dft", "energy_above_hull_meV_per_atom": 214, "magnetic_order": "none"}, "notes_on_the_results": {"notes": ["Every transition is moved up by 0.90 eV, which makes the least direct gap 4.85 eV, as in HSE06. That is also its band gap.", "The transition across r²SCAN+rVV10's least direct gap, at the zone-boundary point k = (0.5, 0, 0.5), is forbidden or nearly so: its Kane energy 2|p|²/m is under 0.01 eV. The first transition at that point whose mean Kane energy is 1 eV or more lies 0.63 eV higher.", "Direct absorption that is under 1 per μm, but can still matter in a thick piece, begins at the least direct gap of 4.85 eV.", "Some polarisation reaches 1 per μm at 5.16 eV, and at 5.53 eV all of them do, a spread of 0.37 eV. The first polarisation lies at 21° from b and the last nearly perpendicular to the bc plane, 81° apart.", "Up to 12 eV, the mean ε₂, smoothed by 0.1 eV, has peaks of 3.5 at 5.7 eV, 3.1 at 7.6 eV and 2.7 at 10.8 eV.", "The onsets share the error of HSE06's gap. In our tests on crystals other than halides to which it gave 4 to 6 eV, HSE06 missed 14 measured band gaps by 0.4 eV on average, nearly always too narrow, and 28 edges of absorption by as much, either way."]}, "run_times": {"this_property": ["HSE06 single point with band energies (68 atoms, 12 k-points, bands at 6 k-points): 39 s on 32 vCPUs (AMD EPYC).", "r²SCAN+rVV10 single point with independent-particle optics (68 atoms, 30 k-points, 333 bands, k·p interpolation between the k-points): 84 s on 16 vCPUs (AMD EPYC).", "r²SCAN+rVV10 single point with independent-particle optics (68 atoms, 30 k-points, 1 k-point for the optics, 103 empty bands): 48 s on 16 vCPUs (AMD EPYC).", "Together these used 56 vCPU-minutes."]}}